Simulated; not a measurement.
{"formula": "Cu2MgF6", "space_group": "Pnnm", "property": "magnetic ground state among collinear orders", "method": {"name": "r²SCAN+U (U = 3 eV on Cu)", "program": "dft", "known_error": "It can choose the wrong order, or give one to a crystal that really has none, and on three antiferromagnets of divalent Cu in our tests, r²SCAN with a U made the strongest coupling 1.3 to 1.9 times the measured one. Its competing phases and elements may have used one too. Put on one zero, their energies agreed within 0.13 meV per atom in nine of ten, but about one magnetic run in fifty ended in another state."}, "notes": ["The moments are spins alone, and a site's is that within a sphere whose radius is about 0.4 of its atom's shortest bond.", "A label such as F2 counts that element's sites, in the structure's order.", "In our tests on five chlorides and bromides, the gap in r²SCAN with a U was up to 1.5 eV too narrow. We have tested no fluoride, whose gap may be several eV too narrow."], "caution": "Some of these results are doubtful; see the notes after them.", "values": {"magnetic_order": "antiferromagnetic", "kind_of_order_is_decided_in_this_method": true, "net_moment_μB_per_formula_unit": 0.0, "site_moments_μB": {"Cu": [0.81, -0.81], "F2": [0.04, -0.04]}, "list_of_orders": [{"order": "the ground state's order (spins opposed in all of the Cu–Cu pairs at 3.03 Å and none at 3.78 Å)", "energy_meV_per_magnetic_atom": -2.5}, {"order": "spins opposed in all of the Cu–Cu pairs at 3.03 Å, half at 3.78 Å and none at 4.57 Å", "energy_meV_per_magnetic_atom": -1.4}, {"order": "spins opposed in all of the Cu–Cu pairs at 3.03 Å, half at 3.78 Å and all at 4.57 Å", "energy_meV_per_magnetic_atom": -1.4}, {"order": "spins opposed in all of the Cu–Cu pairs at 3.03 Å and all at 3.78 Å", "energy_meV_per_magnetic_atom": -0.2}, {"order": "parallel spins", "energy_meV_per_magnetic_atom": 0}]}, "structure": {"cell": {"a": 4.575, "b": 5.538, "c": 8.388}, "sites": [["Cu", "4e", 0, 0, 0.1809], ["Mg", "2c", 0, 0.5, 0], ["F", "4g", 0.1873, 0.1678, 0], ["F", "8h", 0.25, 0.1418, 0.3338]], "relaxed_in": "r²SCAN+U (U = 3 eV on Cu)", "starting_structure": "a calculated one from the Alexandria database"}, "ground_state": {"method": "r²SCAN+U", "program": "dft", "energy_above_hull_meV_per_atom": 46}, "notes_on_the_results": {"notes": ["By their coarse meshes of k-points, the list's energies can be several meV off.", "Spins are opposed in all of the Cu–Cu pairs at 3.04 Å and in none at 3.77 Å. The spins form (001) layers 1.2 to 3.0 Å apart, two up and two down.", "This is the lowest state found from 16 collinear starts. The list's distances and energies, per Cu, are from rougher runs with fewer k-points, on the structure relaxed from parallel spins. With the two compared states relaxed and with the full k-points, this state lies 2.7 meV per Cu below parallel spins. The list leaves out further states, from −0.1 up.", "The electrons with a U may settle in several states, and this is the lowest that a search found in this cell. A run that starts from free atoms' orbitals, with high parallel spins, ends instead in another insulating state. That lies 3 meV per atom above the lowest state that a search of the orbitals finds, with both on a starting guess that a learned potential had relaxed and DFT hadn't."]}}